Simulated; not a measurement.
{"formula": "LaN", "space_group": "Fm-3m", "property": "electronic permittivity and Born charges", "method": {"name": "HSE06 perturbation theory, with the ions held, on the structure from r²SCAN", "program": "dft", "known_error": "In our tests of HSE06 on 19 crystals without moments, the electronic permittivity was typically 2% from the measured one, and at worst 35% too low."}, "notes": ["The indices and the reflectance, at normal incidence, hold well below the gap and above the vibrations, and the polarisability is by Clausius and Mossotti's relation.", "The remaining notes are on the crystal's structure and ground state.", "A real form can lie above another if it is made at high pressure or temperature. DFT can also misrank two forms, as r²SCAN puts rutile above anatase, and hcp Co above bcc."], "caution": "Some of these results are doubtful; see the notes after them.", "structure": {"cell": {"a": 5.305}, "sites": [["La", "4a", 0, 0, 0], ["N", "4b", 0.5, 0.5, 0.5]], "relaxed_in": "r²SCAN", "starting_structure": "a measured one from the Crystallography Open Database"}, "values": {"electronic_permittivity": 9.43, "refractive_index": 3.07, "principal_refractive_indices": [3.071, 3.071, 3.071], "birefringence": 0.0, "reflectance_below_the_gap": 0.259, "electronic_polarisability_Å3_per_formula_unit": 6.57, "electronic_permittivity_tensor": [[9.43, 0, 0], [0, 9.43, 0], [0, 0, 9.43]], "born_charges_e": [{"site": "La", "mean": 4.83}, {"site": "N", "mean": -4.83}]}, "ground_state": {"method": "r²SCAN", "program": "dft", "energy_above_hull_meV_per_atom": 12, "magnetic_order": "none"}, "notes_on_the_results": {"notes": ["Where the gap without exact exchange is narrow or closed, as it is here, HSE06's electronic permittivity can be far off.", "The structure's stability wasn't tested in HSE06. In r²SCAN a vibration at Γ is imaginary, at 203i cm⁻¹.", "The remaining notes are on the crystal's structure and ground state.", "The crystal lies 12 meV per atom above another structure of this formula, one from our own calculations in space group I4mm.", "In r²SCAN, a gap as narrow as this crystal's is often half the real one, or less."]}, "run_times": {"this_property": ["HSE06 single point (2 atoms, 6×6×6 k-mesh): 6 s on 16 vCPUs (AMD EPYC).", "HSE06 DFPT permittivity and Born charges with their ground state (2 atoms, 6×6×6 k-mesh, 10×10×10 k-mesh for the field's response in a reduced basis, 12×12×12 k-mesh for the sum of the electric susceptibility, 4×4×4 k-mesh for the exact exchange in that response): 45 s on 16 vCPUs (AMD EPYC).", "Together these used 14 vCPU-minutes."]}}